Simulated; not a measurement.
{"formula": "RbTlMgCl4", "space_group": "P2_1/m", "property": "electric field gradients and quadrupole couplings", "method": {"name": "r²SCAN+rVV10", "program": "dft", "known_error": "In our tests on 74 crystals, 83 quadrupole couplings of various elements lay typically 10% from the measured ones, and within 25% four times in five, though small ones can be far off."}, "notes": ["The gradients are for atoms at rest. Vzz is the tensor's principal value of largest size. A coupling is the size of eQVzz/h, for the isotope's tabulated quadrupole moment Q (Stone, IAEA, INDC(NDS)-0833, 2021). A site's number counts its element's sites in the structure's order.", "Spin–orbit coupling is left out, which can move the gradients at and beside Tl. In our tests it moved some heavy elements' by next to nothing, and Bi's in Bi₂Se₃ by over half.", "We haven't compared a gradient at Tl with measurement, so the known error doesn't cover it.", "The remaining notes are on the crystal's structure and ground state.", "Without spin–orbit coupling, the gap in r²SCAN+rVV10 of a halide of Tl or Pb is typically about 10% too narrow.", "With spin–orbit coupling a gap in r²SCAN+rVV10 is usually too narrow, so it needn't be nearer the real one than the gap without."], "caution": "Some of these results are doubtful; see the notes after them.", "values": {"sites": {"Rb": {"Vzz_1e21_V_per_m2": -2.18, "asymmetry": 0.08, "isotope": "87Rb", "quadrupole_coupling_size_MHz": 7.02, "highest_NQR_line_MHz": 3.52}, "Tl": {"Vzz_1e21_V_per_m2": -9.13, "asymmetry": 0.59}, "Mg": {"Vzz_1e21_V_per_m2": -0.34, "asymmetry": 0.42, "isotope": "25Mg", "quadrupole_coupling_size_MHz": 1.62, "highest_NQR_line_MHz": 0.472}, "Cl1": {"Vzz_1e21_V_per_m2": 3.4, "asymmetry": 0.76, "Vzz_axis": "towards a neighbouring Mg", "isotope": "35Cl", "quadrupole_coupling_size_MHz": 6.71, "highest_NQR_line_MHz": 3.67}, "Cl2": {"Vzz_1e21_V_per_m2": 4.22, "asymmetry": 0.07, "Vzz_axis": "towards a neighbouring Mg", "isotope": "35Cl", "quadrupole_coupling_size_MHz": 8.34, "highest_NQR_line_MHz": 4.17}, "Cl3": {"Vzz_1e21_V_per_m2": 2.75, "asymmetry": 0.9, "Vzz_axis": "towards a neighbouring Mg", "isotope": "35Cl", "quadrupole_coupling_size_MHz": 5.42, "highest_NQR_line_MHz": 3.06}}}, "structure": {"cell": {"a": 6.645, "b": 7.068, "c": 9.456, "beta": 111.52}, "sites": [["Rb", "2e", 0.1725, 0.25, 0.4102], ["Tl", "2e", 0.3265, 0.25, 0.9797], ["Mg", "2e", 0.705, 0.25, 0.7849], ["Cl", "2e", 0.8846, 0.25, 0.0489], ["Cl", "2e", 0.941, 0.25, 0.6573], ["Cl", "4f", 0.524, 0.4914, 0.2823]], "relaxed_in": "r²SCAN+rVV10", "starting_structure": "a calculated one from the Alexandria database"}, "ground_state": {"method": "r²SCAN+rVV10", "program": "dft", "energy_above_hull_meV_per_atom": 55, "magnetic_order": "none"}, "notes_on_the_results": {"notes": ["By Löwdin's projections, Cl1's p orbital along the axis of Vzz holds 1.88 electrons, and the two across it 1.89 each on average; Cl2's p orbital along the axis of Vzz holds 1.88 electrons, and the two across it 1.92 each on average; Cl3's p orbital along the axis of Vzz holds 1.88 electrons, and the two across it 1.90 each on average. These counts move charge from anions to cations, so they compare only between sites with like neighbours, and to about 0.03 electron. In our tests an imbalance of under 0.2 electron followed the gradient poorly.", "Where the asymmetry is near 1, Vzz's sign and axis say little."]}, "run_times": {"this_property": ["r²SCAN+rVV10 single point with electric field gradients (14 atoms, 96 k-points): 8 s on 16 vCPUs (Intel Xeon).", "r²SCAN+rVV10 single point (14 atoms, 96 k-points): 20 s on 16 vCPUs (Intel Xeon).", "Together these used 7.5 vCPU-minutes."]}}